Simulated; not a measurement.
{"material": "amorphous C₄₃H₂₉N₁₅Si₁₃ at 1.940 g/cm³", "family": "covalent amorphous films", "design": {"base": "C", "second": "H", "second_percent": 29, "third": "Si", "third_percent": 13, "fourth": "N", "fourth_percent": 15, "packing": 71}, "nominal_atomic_percent": {"C": 43.0, "H": 29.0, "N": 15.0, "Si": 13.0}, "method": "One cell of this glass, which learned potentials quenched from the melt and DFT then relaxed. One cell's values scatter about the glass's. Springs hindered gas molecules from forming while it was hot, and where there is Si they also hinder any O from bonding to C or H. The density is an input. So fast a quench leaves far more dangling bonds than a real film has, and the composition may really crystallise or unmix. VASP then calculated the cells in r²SCAN+rVV10 at one k-point, without spin. A learned potential proposes how the ions follow a strain or a field, and directions in which it slides are pinned. That can leave one cell's modulus a fifth too high. The moduli are Voigt's averages, an upper bound. Neighbours are counted within 0.4 Å of the sum of their covalent radii but not across four-membered rings, and their means are over the atoms other than hydrogen. The mean bond length averages each kind of bond's median, and leaves out bonds to hydrogen. The formation energy is from the elements' crystals and molecules, with no correction. The electrons' responses are plain r²SCAN's. The spectrum is of independent electrons on a finer mesh, with the empty bands raised by HSE06's shift. The index is at 633 nm, from ε∞ in a finite field, with that spectrum's dispersion.", "check_against_measurements": {"summary": "Against measurements on deposited films, at their measured densities, this method's mean error, and its root-mean-square error in a change, were: Young's modulus 15% high and 31% (9 cases, and 4 with no value); index 31% high and 76% (10 cases, and 7 with no value); dielectric constant κ 4% low and 23% (13 cases, and 1 with no value). Over amorphous materials of all sorts, they were 1% high and 2% for 50 bond lengths, and 1% high and 13% for 53 coordination numbers. The index did no better than predicting no change. No formation energy or thermal conductivity was compared.", "properties": {"Young's modulus": {"bar": "missed, with an error in a change of 31%, against a bar of 22% and 143% for predicting no change", "least_change_taken_as_resolved": "37%"}, "dielectric constant κ": {"bar": "missed, with an error in a change of 23%, against a bar of 15% and 40% for predicting no change", "least_change_taken_as_resolved": "27%"}, "mean bond length": {"bar": "missed, with an error in a change of 2.7% among films, against a bar of 2% and 22% for predicting no change", "least_change_taken_as_resolved": "4%"}, "mean coordination number": {"bar": "missed, with an error in a change of 13% (15% among films), against a bar of 10% and 69% for predicting no change", "least_change_taken_as_resolved": "17%"}}, "failed": {"refractive index": "an error in a change of 76%, against a bar of 3.5% and 18% for predicting no change"}}, "atoms_in_the_cell": {"C": 54, "H": 37, "N": 19, "Si": 16}, "density_g_per_cm3": 1.94, "youngs_modulus_gpa": 101.307, "mean_coordination": 3.225, "mean_bond_length_angstrom": 1.591, "formation_energy_ev_per_atom": -0.112, "pressure_gpa": 2.005, "bulk_modulus_gpa": 71.534, "shear_modulus_gpa": 40.075, "hse06_gap_between_levels_at_gamma_ev": 0.904, "failures": ["It gave no response to a field. Its Born charges missed their sum rule by over 0.1 e an atom, as a stalled run's can, and it is left out."], "structure_from_the_learned_potential": {"cubic_cell_side_angstrom": 10.625, "positions_angstrom": {"C": [[4.377, 0.275, 7.621], [3.131, 2.373, 7.016], [7.342, 4.535, 3.529], [9.229, 9.826, 10.621], [3.967, 1.602, 7.933], [8.985, 8.337, 0.193], [9.592, 8.271, 7.141], [10.135, 2.55, 6.15], [8.235, 0.027, 10.185], [5.695, 1.099, 9.356], [4.775, 3.777, 4.398], [9.219, 2.028, 7.107], [8.039, 2.747, 5.197], [6.11, 9.3, 8.488], [2.021, 6.334, 6.532], [0.777, 3.646, 3.913], [8.236, 1.085, 9.176], [9.402, 1.54, 8.432], [0.027, 1.568, 9.071], [9.424, 2.937, 4.992], [7.924, 2.189, 6.541], [6.853, 2.045, 7.383], [4.611, 2.062, 9.031], [9.204, 5.928, 6.651], [1.471, 3.367, 5.072], [7.657, 5.157, 10.478], [5.394, 10.546, 8.45], [4.375, 3.359, 9.697], [6.992, 1.511, 8.68], [8.324, 5.355, 1.181], [0.105, 1.152, 10.48], [5.753, 2.757, 4.351], [0.882, 2.751, 6.189], [7.135, 5.466, 8.124], [7.693, 5.711, 6.815], [10.049, 3.401, 3.852], [7.999, 5.601, 9.23], [5.794, 4.977, 8.323], [0.303, 2.019, 0.841], [5.552, 4.28, 9.529], [6.422, 3.913, 1.315], [1.268, 1.886, 8.515], [4.965, 0.283, 4.157], [0.006, 10.302, 0.08], [7.625, 5.748, 4.377], [6.952, 5.568, 5.687], [7.073, 3.274, 4.35], [9.595, 7.323, 6.192], [5.423, 1.417, 4.256], [3.791, 3.863, 3.376], [1.68, 2.32, 7.278], [3.853, 7.873, 7.909], [6.485, 4.376, 10.602], [7.383, 4.538, 2.114]], "H": [[9.366, 8.032, 8.175], [9.721, 5.709, 7.579], [5.798, 0.89, 10.418], [4.009, 10.338, 6.776], [6.26, 8.999, 5.504], [3.32, 2.003, 6.004], [8.055, 9.507, 4.895], [4.162, 3.2, 0.135], [3.47, 3.412, 7.011], [0.401, 10.045, 1.068], [1.504, 5.443, 6.17], [1.296, 4.021, 3.049], [8.958, 6.075, 9.097], [8.714, 5.801, 4.495], [9.89, 7.863, 10.411], [7.077, 9.327, 8.956], [9.766, 9.329, 6.961], [9.312, 4.864, 1.183], [2.522, 3.593, 5.105], [4.41, 8.108, 7.006], [0.659, 9.759, 10.006], [9.574, 5.183, 5.949], [0.389, 3.08, 0.641], [2.945, 8.482, 7.917], [5.626, 3.309, 1.725], [9.488, 3.557, 2.947], [8.188, 8.07, 10.121], [5.867, 2.278, 7.022], [7.245, 10.307, 10.444], [2.084, 1.699, 9.205], [0.58, 9.381, 5.689], [6.17, 8.791, 7.529], [1.751, 1.284, 4.376], [3.481, 3.79, 9.268], [6.592, 7.086, 10.171], [0.383, 1.683, 1.867], [1.265, 6.951, 7.024]], "N": [[4.598, 8.767, 2.343], [0.402, 9.24, 4.701], [1.382, 6.492, 0.839], [4.175, 6.273, 4.633], [2.699, 5.847, 9.467], [6.964, 7.483, 2.278], [4.738, 5.164, 7.338], [5.832, 8.334, 4.87], [3.429, 2.93, 2.533], [8.29, 8.776, 4.24], [2.058, 0.676, 3.628], [1.756, 8.876, 2.244], [9.98, 7.327, 2.842], [1.95, 6.454, 3.544], [3.046, 8.834, 4.744], [5.704, 7.44, 10.495], [3.377, 8.413, 10.565], [4.108, 6.222, 1.622], [3.396, 0.383, 1.185]], "Si": [[9.81, 8.085, 4.433], [4.594, 9.14, 4.011], [1.026, 5.628, 9.982], [5.405, 7.462, 1.56], [3.328, 6.143, 7.862], [3.045, 6.732, 0.317], [3.244, 9.374, 1.371], [2.723, 7.128, 4.976], [8.6, 7.208, 1.687], [5.128, 5.206, 5.581], [7.085, 7.597, 3.97], [1.791, 9.623, 3.802], [1.045, 7.273, 2.335], [3.466, 5.681, 3.144], [4.75, 8.349, 9.426], [3.192, 1.3, 2.505]]}}, "structure_relaxed_by_dft": {"cubic_cell_side_angstrom": 10.625, "positions_angstrom": {"C": [[4.38, 0.317, 7.614], [3.13, 2.423, 7.031], [7.282, 4.524, 3.526], [9.216, 9.835, 0.003], [3.972, 1.653, 7.943], [8.982, 8.339, 0.199], [9.58, 8.273, 7.167], [10.128, 2.552, 6.154], [8.228, 0.069, 10.244], [5.682, 1.125, 9.372], [4.78, 3.761, 4.353], [9.221, 2.057, 7.119], [8.034, 2.74, 5.187], [6.101, 9.332, 8.545], [2.015, 6.312, 6.536], [0.768, 3.63, 3.89], [8.233, 1.126, 9.218], [9.399, 1.571, 8.459], [0.024, 1.578, 9.079], [9.407, 2.915, 4.972], [7.92, 2.216, 6.544], [6.858, 2.055, 7.393], [4.612, 2.1, 9.044], [9.235, 5.916, 6.627], [1.477, 3.369, 5.065], [7.675, 5.163, 10.475], [5.375, 10.583, 8.462], [4.374, 3.404, 9.703], [6.995, 1.534, 8.7], [8.324, 5.361, 1.196], [0.116, 1.139, 10.484], [5.761, 2.713, 4.331], [0.884, 2.77, 6.179], [7.164, 5.462, 8.113], [7.727, 5.694, 6.806], [10.049, 3.377, 3.825], [8.031, 5.591, 9.225], [5.809, 4.994, 8.311], [0.27, 1.993, 0.866], [5.556, 4.317, 9.525], [6.442, 3.883, 1.287], [1.278, 1.877, 8.513], [4.967, 0.243, 4.261], [0.01, 10.283, 0.034], [7.624, 5.714, 4.37], [6.98, 5.536, 5.681], [7.049, 3.238, 4.306], [9.602, 7.332, 6.204], [5.427, 1.376, 4.356], [3.792, 3.847, 3.338], [1.676, 2.337, 7.282], [3.898, 7.842, 7.907], [6.495, 4.391, 10.585], [7.363, 4.538, 2.1]], "H": [[9.341, 8.02, 8.198], [9.781, 5.666, 7.539], [5.778, 0.909, 10.436], [4.008, 10.38, 6.767], [6.222, 8.924, 5.589], [3.34, 2.076, 6.012], [8.025, 9.554, 4.855], [4.16, 3.266, 0.145], [3.434, 3.476, 7.04], [0.429, 9.999, 1.008], [1.486, 5.421, 6.179], [1.284, 4.002, 3.018], [8.996, 6.05, 9.08], [8.722, 5.81, 4.408], [9.912, 7.868, 10.46], [7.059, 9.397, 9.038], [9.739, 9.337, 6.992], [9.312, 4.87, 1.219], [2.527, 3.605, 5.095], [4.461, 8.068, 7.001], [0.629, 9.743, 9.919], [9.588, 5.192, 5.888], [0.318, 3.066, 0.69], [2.987, 8.452, 7.912], [5.694, 3.192, 1.659], [9.49, 3.535, 2.913], [8.225, 8.044, 10.091], [5.864, 2.293, 7.041], [7.233, 10.371, 10.516], [2.1, 1.659, 9.194], [0.576, 9.402, 5.683], [6.227, 8.808, 7.595], [1.812, 1.297, 4.366], [3.473, 3.826, 9.273], [6.656, 7.119, 10.227], [0.327, 1.645, 1.892], [1.274, 6.945, 7.038]], "N": [[4.584, 8.761, 2.363], [0.387, 9.269, 4.693], [1.376, 6.489, 0.835], [4.165, 6.257, 4.633], [2.688, 5.846, 9.453], [6.952, 7.471, 2.306], [4.759, 5.15, 7.314], [5.808, 8.302, 4.9], [3.416, 2.933, 2.473], [8.275, 8.784, 4.248], [2.07, 0.678, 3.599], [1.744, 8.877, 2.232], [9.969, 7.34, 2.847], [1.946, 6.453, 3.538], [3.02, 8.82, 4.743], [5.742, 7.433, 10.521], [3.397, 8.391, 10.561], [4.105, 6.211, 1.612], [3.382, 0.368, 1.128]], "Si": [[9.802, 8.106, 4.442], [4.58, 9.125, 4.043], [1.009, 5.646, 9.963], [5.396, 7.456, 1.575], [3.339, 6.123, 7.843], [3.04, 6.715, 0.312], [3.242, 9.359, 1.361], [2.709, 7.112, 4.984], [8.586, 7.22, 1.699], [5.142, 5.173, 5.548], [7.07, 7.6, 3.996], [1.782, 9.625, 3.795], [1.034, 7.27, 2.334], [3.462, 5.676, 3.134], [4.779, 8.317, 9.434], [3.105, 1.323, 2.4]]}}, "run_times": ["melt and quenches on learned NEPs in LAMMPS, and an anneal on PET-MAD-S 1.6, 6 runs (123 to 128 atoms): 8,008 to 8,447 s each on 4 vCPUs (AMD EPYC).", "r²SCAN+rVV10 relaxation in VASP, 6 runs (123 to 128 atoms): 429 to 1,356 s each on 16 vCPUs (AMD EPYC).", "r²SCAN response to a field in VASP, 3 runs (126 to 128 atoms): 1,359 to 2,765 s each on 16 vCPUs (AMD EPYC).", "a step, with no result, 2 runs: 4,764 to 7,364 s each on 16 vCPUs (AMD EPYC, Intel Xeon).", "r²SCAN+rVV10 elastic constants in VASP, 6 runs (123 to 128 atoms): 654 to 1,359 s each on 16 vCPUs (AMD EPYC, Intel Xeon).", "HSE06 levels in VASP, 4 runs (126 to 128 atoms): 104 to 669 s each on 16 vCPUs (AMD EPYC).", "r²SCAN optical spectrum in VASP, 4 runs (126 to 128 atoms): 292 to 794 s each on 16 vCPUs (AMD EPYC, Intel Xeon).", "r²SCAN+rVV10 force constants in VASP (128 atoms): 816 s on 16 vCPUs (AMD EPYC).", "r²SCAN response to a field in VASP, with no result: 51 s on 16 vCPUs (AMD EPYC)."]}